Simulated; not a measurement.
{"formula": "Ba4LaTiNb3O15", "space_group": "P3m1", "property": "Pockels effect", "method": {"name": "r²SCAN perturbation theory for χ⁽²⁾, the Raman tensors, the Born charges and the vibrations at Γ, in a clamped cell at 0 K and at low optical frequency", "program": "The DFT code, with our own scripts for combining those by Veithen, Gonze and Ghosez's formula", "known_error": "In our tests of χ⁽²⁾, from which the electrons' part follows, on 17 crystals with gaps over 1.5 eV in r²SCAN, a main entry was typically 15% from the one measured with infrared light and at worst 3 times it, in NaNO₂, and small entries were far rougher."}, "notes": ["The electrons' response keeps r²SCAN's own gap, which is about 3.1 eV on its k-mesh, though a mesh can miss the band edges. The electrons' part of r doesn't rest on the vibrations, and is given for its own best directions.", "The remaining notes are on the crystal's structure and ground state.", "In a wide-gap oxide of Ti, V, Nb, Ta, Mo or W, the gap in r²SCAN is typically 0 to 15% below the measured edge of absorption, by our tests."], "caution": "The crystal's structure or ground state is in some doubt; see the notes after the results.", "values": {"largest_r_pm_per_V": null, "largest_n3r_pm_per_V": null, "largest_n3r_over_the_permittivity_along_the_field_pm_per_V": null, "largest_electrons_part_pm_per_V": 0.13, "refractive_indices_for_light_polarised": {"across c": 2.262, "along c": 2.116}}, "structure": {"cell": {"a": 5.74, "c": 11.68}, "sites": [["Ba", "1a", 0, 0, 0], ["Ba", "1a", 0, 0, 0.3691], ["Ba", "1b", "1/3", "2/3", 0.1486], ["Ba", "1c", "2/3", "1/3", 0.5771], ["La", "1b", "1/3", "2/3", 0.7879], ["Ti", "1a", 0, 0, 0.6806], ["Nb", "1b", "1/3", "2/3", 0.4761], ["Nb", "1c", "2/3", "1/3", 0.259], ["Nb", "1c", "2/3", "1/3", 0.8844], ["O", "3d", 0.1695, 0.8305, 0.5827], ["O", "3d", 0.4967, 0.5033, 0.9532], ["O", "3d", 0.4977, 0.5023, 0.3844], ["O", "3d", 0.8311, 0.1689, 0.1858], ["O", "3d", 0.8359, 0.1641, 0.7691]], "relaxed_in": "r²SCAN", "starting_structure": "a calculated one from the Materials Project"}, "ground_state": {"method": "r²SCAN", "program": "dft", "energy_above_hull_meV_per_atom": 15, "magnetic_order": "none"}, "notes_on_the_results": {"notes": ["No r is given. A vibration at Γ is imaginary, at 97i cm⁻¹, so in r²SCAN the crystal would distort, unless zero-point motion or heat holds it. The ions' response is given only at a minimum. That vibration's kinetic energy is 100% O. Moving the atoms along the vibration at 97i cm⁻¹ would lower the space group to P3.", "The remaining notes are on the crystal's structure and ground state.", "Learned potentials relaxed some other structures of this formula and put them higher, and DFT didn't calculate them, so one may still be lower."]}, "run_times": {"this_property": ["r²SCAN DFPT Raman tensors and χ⁽²⁾ with their ground state (24 atoms, 18 k-points, 32-point k-mesh for the density and further k-points of its own for the field's response): 5.2 min on 16 vCPUs (Intel Xeon).", "r²SCAN DFPT Γ-point phonons, permittivity and Born charges with their ground state (24 atoms, 36 k-points, further k-points of its own for the field's response): 1.8 min on 16 vCPUs (Intel Xeon).", "Together these used 1.9 vCPU-hours."]}}